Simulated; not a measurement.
{"formula": "Ba3SiS5", "space_group": "I4/mcm", "property": "infrared spectrum", "method": {"name": "r²SCAN+rVV10, from the harmonic vibrations at Γ and the Born charges, with the response to a field in r²SCAN", "program": "dft", "known_error": "In our tests of r²SCAN on 200 measured infrared and Raman lines of 41 crystals, half of the frequencies were within 1.6% and nine in ten within 7%, soft ones worst, but no intensity was compared with a measurement."}, "notes": ["By symmetry, the optical modes are 3A1g + 2B1g + 4B2g + 6Eg, seen in Raman spectra alone; 5A2u + 8Eu, seen in infrared spectra alone; and 2A1u + 3A2g + 3B1u + B2u, seen in neither.", "Only a few kinds of bond are examined in naming a mode's motion, so it may also stretch others.", "The lines are at their harmonic, transverse frequencies. Stability away from Γ wasn't calculated. Intensities are areas, averaged over directions and for a mole of the formula as it's written. A relative one has the largest as 100, and is null where symmetry forbids the line. Brackets give the direction of the field that is absorbed. Only the main shares of the kinetic energy are given.", "The remaining notes are on the crystal's structure and ground state.", "The gap in r²SCAN+rVV10 is typically 20 to 30% too narrow, by our tests."], "structure": {"cell": {"a": 8.428, "c": 13.456}, "sites": [["Ba", "4a", 0, 0, 0.25], ["Ba", "8h", 0.1654, 0.6654, 0], ["Si", "4b", 0, 0.5, 0.25], ["S", "4c", 0, 0, 0], ["S", "16l", 0.1409, 0.6409, 0.3453]], "relaxed_in": "r²SCAN+rVV10", "starting_structure": "a calculated one from the Alexandria database"}, "values": {"infrared_active_lines": 13, "strongest_line_cm-1": 527, "its_intensity_km_per_mol": 1043, "total_intensity_km_per_mol": 3751, "highest_polar_longitudinal_frequency_cm-1": 576, "lines": [{"frequency_cm-1": 49, "symmetry": "Eg", "relative_intensity": null, "raman_active": true, "kinetic_energy": "Ba 82%, S 15%"}, {"frequency_cm-1": 58, "symmetry": "A2g", "relative_intensity": null, "raman_active": false, "kinetic_energy": "Ba 94%"}, {"frequency_cm-1": 65, "symmetry": "Eu (⊥ c)", "relative_intensity": 6, "raman_active": false, "kinetic_energy": "Ba 90%"}, {"frequency_cm-1": 72, "symmetry": "Eg", "relative_intensity": null, "raman_active": true, "kinetic_energy": "Ba 81%"}, {"frequency_cm-1": 74, "symmetry": "A2u (∥ c)", "relative_intensity": 8, "raman_active": false, "kinetic_energy": "Ba 87%"}, {"frequency_cm-1": 78, "symmetry": "Eu (⊥ c)", "relative_intensity": 0, "raman_active": false, "kinetic_energy": "Ba 63%, S 37%"}, {"frequency_cm-1": 80, "symmetry": "B1g", "relative_intensity": null, "raman_active": true, "kinetic_energy": "Ba 99%"}, {"frequency_cm-1": 81, "symmetry": "B1u", "relative_intensity": null, "raman_active": false, "kinetic_energy": "Ba 97%"}, {"frequency_cm-1": 93, "symmetry": "A2g", "relative_intensity": null, "raman_active": false, "kinetic_energy": "S 94%", "motion": "turns SiS₄ groups"}, {"frequency_cm-1": 94, "symmetry": "B2u", "relative_intensity": null, "raman_active": false, "kinetic_energy": "S 100%", "motion": "turns SiS₄ groups"}, {"frequency_cm-1": 101, "symmetry": "A1g", "relative_intensity": null, "raman_active": true, "kinetic_energy": "Ba 100%"}, {"frequency_cm-1": 102, "symmetry": "B2g", "relative_intensity": null, "raman_active": true, "kinetic_energy": "Ba 75%, S 19%"}, {"frequency_cm-1": 112, "symmetry": "Eu (⊥ c)", "relative_intensity": 6, "raman_active": false, "kinetic_energy": "S 67%, Ba 29%"}, {"frequency_cm-1": 117, "symmetry": "Eg", "relative_intensity": null, "raman_active": true, "kinetic_energy": "S 63%, Ba 33%"}, {"frequency_cm-1": 122, "symmetry": "Eu (⊥ c)", "relative_intensity": 64, "raman_active": false, "kinetic_energy": "S 53%, Ba 41%"}, {"frequency_cm-1": 122, "symmetry": "A2g", "relative_intensity": null, "raman_active": false, "kinetic_energy": "Ba 100%"}, {"frequency_cm-1": 127, "symmetry": "A1u", "relative_intensity": null, "raman_active": false, "kinetic_energy": "S 100%"}, {"frequency_cm-1": 130, "symmetry": "A2u (∥ c)", "relative_intensity": 43, "raman_active": false, "kinetic_energy": "S 74%, Ba 26%"}, {"frequency_cm-1": 141, "symmetry": "A2u (∥ c)", "relative_intensity": 8, "raman_active": false, "kinetic_energy": "S 76%, Ba 16%", "motion": "shifts SiS₄ groups"}, {"frequency_cm-1": 150, "symmetry": "Eg", "relative_intensity": null, "raman_active": true, "kinetic_energy": "S 89%", "motion": "turns SiS₄ groups"}, {"frequency_cm-1": 153, "symmetry": "B1g", "relative_intensity": null, "raman_active": true, "kinetic_energy": "S 99%", "motion": "bends SiS₄ groups"}, {"frequency_cm-1": 168, "symmetry": "B2g", "relative_intensity": null, "raman_active": true, "kinetic_energy": "S 65%, Ba 24%", "motion": "shifts SiS₄ groups"}, {"frequency_cm-1": 184, "symmetry": "B1u", "relative_intensity": null, "raman_active": false, "kinetic_energy": "S 97%", "motion": "bends SiS₄ groups"}, {"frequency_cm-1": 192, "symmetry": "A1u", "relative_intensity": null, "raman_active": false, "kinetic_energy": "S 100%", "motion": "bends SiS₄ groups"}, {"frequency_cm-1": 194, "symmetry": "Eu (⊥ c)", "relative_intensity": 29, "raman_active": false, "kinetic_energy": "S 95%"}, {"frequency_cm-1": 213, "symmetry": "Eu (⊥ c)", "relative_intensity": 11, "raman_active": false, "kinetic_energy": "S 97%"}, {"frequency_cm-1": 221, "symmetry": "A1g", "relative_intensity": null, "raman_active": true, "kinetic_energy": "S 100%", "motion": "bends SiS₄ groups"}, {"frequency_cm-1": 243, "symmetry": "Eg", "relative_intensity": null, "raman_active": true, "kinetic_energy": "S 81%, Si 17%", "motion": "bends SiS₄ groups"}, {"frequency_cm-1": 248, "symmetry": "Eu (⊥ c)", "relative_intensity": 4, "raman_active": false, "kinetic_energy": "S 76%, Si 23%", "motion": "bends SiS₄ groups"}, {"frequency_cm-1": 263, "symmetry": "A2u (∥ c)", "relative_intensity": 2, "raman_active": false, "kinetic_energy": "S 76%, Si 22%", "motion": "bends SiS₄ groups"}, {"frequency_cm-1": 271, "symmetry": "B2g", "relative_intensity": null, "raman_active": true, "kinetic_energy": "S 79%, Si 20%", "motion": "bends SiS₄ groups"}, {"frequency_cm-1": 426, "symmetry": "A1g", "relative_intensity": null, "raman_active": true, "kinetic_energy": "S 100%", "motion": "stretches Si–S symmetrically"}, {"frequency_cm-1": 426, "symmetry": "B1u", "relative_intensity": null, "raman_active": false, "kinetic_energy": "S 100%", "motion": "stretches Si–S symmetrically"}, {"frequency_cm-1": 526, "symmetry": "Eg", "relative_intensity": null, "raman_active": true, "kinetic_energy": "Si 62%, S 38%", "motion": "stretches Si–S antisymmetrically"}, {"frequency_cm-1": 527, "symmetry": "Eu (⊥ c)", "relative_intensity": 100, "raman_active": false, "kinetic_energy": "Si 60%, S 40%", "motion": "stretches Si–S antisymmetrically"}, {"frequency_cm-1": 542, "symmetry": "A2u (∥ c)", "relative_intensity": 78, "raman_active": false, "kinetic_energy": "Si 63%, S 36%", "motion": "stretches Si–S antisymmetrically"}, {"frequency_cm-1": 546, "symmetry": "B2g", "relative_intensity": null, "raman_active": true, "kinetic_energy": "Si 63%, S 37%", "motion": "stretches Si–S antisymmetrically"}]}, "ground_state": {"method": "r²SCAN+rVV10", "program": "dft", "energy_above_hull_meV_per_atom": 21, "magnetic_order": "none"}, "notes_on_the_results": {"notes": ["The Born charges, as means over directions and each element's atoms, are 2.74 for Ba, 2.86 for Si and −2.21 for S. A line's dipole needn't follow from the mean Born charges, since their principal values run from −2.96 to −1.65 for S.", "The remaining notes are on the crystal's structure and ground state.", "The crystal lies 21 meV per atom above another structure of this formula, a measured one (COD 2107161) in space group Pnma."]}, "run_times": {"this_property": ["r²SCAN+rVV10 finite-difference Γ-point phonons with their ground state (18 atoms, 32 k-points): 98 s on 16 vCPUs (Intel Xeon).", "r²SCAN DFPT permittivity and Born charges with their ground state (18 atoms, 32 k-points, further k-points of its own for the field's response): 21 s on 16 vCPUs (AMD EPYC).", "Together these used 32 vCPU-minutes."]}}